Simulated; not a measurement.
{"formula": "Cu2MoSe4", "space_group": "P-42m", "property": "point defect", "of": {"defect": "interstitial Cu"}, "method": {"name": "HSE06 supercell at one k-point, with the atoms held where r²SCAN+rVV10 left them after a search in PBEsol, and corrected for its size", "program": "VASP 6.6.1, with our DFT code for the band gap and the permittivities, and pydefect 0.10.1 for the correction"}, "notes": ["Charges from +3 to −1 were calculated, in a supercell of 56 atoms whose images lie 11.0 Å apart. There, at one mean-value k-point, away from Γ, VASP relaxed nine defect structures with PBEsol, and then, with r²SCAN+rVV10, the best at each charge that the defect held. A relaxation stops, often at its first step in the second functional, once it is predicted to gain under 4 meV more in the first or 8 meV in the second, and that gain is counted. One that runs out of steps may have up to 50 meV left. The size correction (after Kumagai and Oba) uses a static permittivity of 6.4 to 8.6 by axis.", "Where Cu has a partly filled d or f shell, its levels are less sure, since its structures and spins come from semilocal functionals, and a hybrid too can misplace such a shell.", "Each charge's spin was chosen at a k-point that splits degenerate levels, and in PBEsol unless another came close there, so a higher one may be the true one. Only its likeliest places were calculated, so a lower one may have been missed. Only the nearest neighbours are listed, so longer bonds may be left out.", "The remaining notes are on the crystal's structure and ground state.", "r²SCAN+rVV10 puts Cu's and Ag's filled d levels too high, so such a compound's gap is typically 0.6 to 1.1 eV too narrow, and can close."], "caution": "Some of these results are doubtful; see the notes after them.", "values": {"host_band_gap_eV": 1.35, "stable_charges": [1, 0], "transition_levels": [{"charges": "+1/0", "above_valence_band_eV": null, "below_conduction_band_eV": null}]}, "structure": {"cell": {"a": 5.497, "c": 5.48}, "sites": [["Cu", "2e", 0.5, 0, 0], ["Mo", "1a", 0, 0, 0], ["Se", "4n", 0.2441, 0.2441, 0.2566]], "relaxed_in": "r²SCAN+rVV10", "starting_structure": "a calculated one from the Alexandria database"}, "ground_state": {"method": "r²SCAN+rVV10", "program": "our DFT code", "energy_above_hull_meV_per_atom": 45, "magnetic_order": "none"}, "notes_on_the_results": {"notes": ["VASP then ran HSE06 on three of the defect's structures and on the perfect cell, with the atoms held. Those are the states that were stable in r²SCAN or might become so, with any other spin that lay lowest in PBEsol but that neither of the two could hold, and the hybrid hasn't tested any other charge. The valence-band top is the perfect cell's highest level, moved by r²SCAN's step from its k-point to the true top, and the gap of 1.4 eV is HSE06's by our DFT code.", "A carrier that is widely spread in r²SCAN isn't shown to be localised in the hybrid. In so small a cell its exchange with itself and the size correction then make its level too deep, so that isn't settled.", "As the Fermi level rises through the gap, the defect's charge goes from +1 to 0. (+1/0) isn't settled, and came out 1.11 eV above the valence-band top and 0.24 eV below the conduction-band bottom. No negative state was found to be stable in the gap (though the crossing (0/−1) lies only 0.22 eV inside the conduction band).", "Counting from the valence-band top, the study from r²SCAN+rVV10's energies, in the same gap, has (+1/0) at 1.17 eV.", "At a charge of +1, it has 3 Se at 2.44 to 2.51 Å, 2 Cu at 2.54 Å and 1 Mo at 2.91 Å. At a charge of 0, with one unpaired electron and 70% of the atoms' spin on three Mo, it has 3 Se at 2.46 to 2.50 Å, 2 Cu at 2.56 Å and 1 Mo at 2.92 Å.", "The remaining notes are on the crystal's structure and ground state.", "Another structure of this formula, one built by analogy with a form of Cu₂WSe₄, in space group I-42m, lies 8 meV per atom below the crystal."], "on_the_method": {"known_error": "This sort of defect wasn't checked systematically, but donors' levels deeper than 0.1 eV were 0.3 eV from measured ones on average, and anion vacancies' 0.5 eV."}}, "run_times": {"this_property": ["Our DFT code, r²SCAN single point, 2 runs (7 atoms): 7 s (54 k-points) and 14 s (250 k-points) on 4 vCPUs (AMD EPYC).", "Our DFT code, r²SCAN single point with band energies, 4 runs (7 atoms): from 11 s (108 k-points, bands at 4 k-points) to 22 s (128 k-points, bands at 99 k-points) on 4 vCPUs, summing to 61 s.", "Our DFT code, HSE06 single point with band energies (7 atoms, 5×5×5 k-mesh, bands at 6 k-points): 60 s on 16 vCPUs (AMD EPYC).", "Our DFT code, r²SCAN DFPT Γ-point phonons, permittivity and Born charges with their ground state (7 atoms, 128 k-points, further k-points of its own for the field's response): 34 s on 16 vCPUs (AMD EPYC).", "pydefect, finite-size charge corrections, 12 runs: 2 to 3 s each on 4 vCPUs, summing to 32 s.", "Its runs, timed or not, include those on the perfect crystal, and the semilocal search for the defect's structures."]}}